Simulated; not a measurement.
{"formula": "BaMnCoP2", "space_group": "I-4m2", "property": "magnetic moments under pressure", "method": {"name": "r²SCAN, from cells of slightly less and more volume with the shape and atoms relaxed, at 0 K", "program": "dft", "known_error": "In our tests of r²SCAN on three strongly magnetic metals, the net moment's fall with pressure was within 12% of the measured one in two of them, but three times too small in YFe₂, and in 29 crystals whose d ln m/d ln V was 1 or more, another meta-GGA found no magnetic order in half, and typically differed by a factor of two in the rest."}, "notes": ["The remaining notes are on the crystal's structure and ground state.", "r²SCAN puts the magnetic metals Cr, Fe and Co too low in energy beside many of their compounds, so one that has been made can seem unstable, most of all where that element is among its competing phases.", "r²SCAN can give a metal moments that are too large, or that the real one lacks, and can choose the wrong order."], "structure": {"cell": {"a": 3.879, "c": 12.797}, "sites": [["Ba", "2a", 0, 0, 0], ["Mn", "2c", 0, 0.5, 0.25], ["Co", "2d", 0, 0.5, 0.75], ["P", "4e", 0, 0, 0.3483]], "relaxed_in": "r²SCAN", "starting_structure": "a calculated one from the Open Quantum Materials Database"}, "values": {"log_moment_slope_with_log_volume": 1.41, "hydrostatic_bulk_modulus_GPa": 62.4}, "ground_state": {"method": "r²SCAN", "program": "dft", "energy_above_hull_meV_per_atom": 68, "magnetic_order": "ferrimagnetic"}, "notes_on_the_results": {"notes": ["With 2% less and more volume (steps of 0.02 in ln V), and the shape and atoms relaxed, in the same magnetic order, the pressure changes by +1.30 and −1.20 GPa, which is a bulk modulus of 62.4 GPa. Each 1% of volume changes a by 0.32% and c by 0.36%.", "The integral of the spin density's size, which is 1.08 μB per atom, changes by −2.94% when squeezed and by +2.72% when stretched, so d ln m/d ln V is 1.41. The net moment changes by −0.021 and +0.016 μB per formula unit."]}, "run_times": {"this_property": ["r²SCAN relaxation in a fixed cell, 5 runs (5 atoms, 972 k-points, spin-polarised): from 8 s to 20 s (both of those: 2 steps) on 16 vCPUs (AMD EPYC), summing to 70 s."]}}